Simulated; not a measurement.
{"formula": "Mg2AgIn", "space_group": "Pmm2", "property": "electric field gradients and quadrupole couplings", "method": {"name": "r²SCAN", "program": "dft", "known_error": "In our tests on 74 crystals, 83 quadrupole couplings of various elements lay typically 10% from the measured ones, and within 25% four times in five, though small ones can be far off."}, "notes": ["The gradients are for atoms at rest. Vzz is the tensor's principal value of largest size. A coupling is the size of eQVzz/h, for the isotope's tabulated quadrupole moment Q (Stone, IAEA, INDC(NDS)-0833, 2021). A site's number counts its element's sites in the structure's order.", "Spin–orbit coupling is left out, which can move the gradients at and beside In. In our tests it moved some heavy elements' by next to nothing, and Bi's in Bi₂Se₃ by over half."], "caution": "Some of these results are doubtful; see the notes after them.", "structure": {"cell": {"a": 3.213, "b": 4.842, "c": 5.187}, "sites": [["Mg", "1a", 0, 0, 0], ["Mg", "1b", 0, 0.5, 0.3658], ["Ag", "1c", 0.5, 0, 0.4973], ["In", "1d", 0.5, 0.5, 0.8529]], "relaxed_in": "r²SCAN", "starting_structure": "a calculated one from the Alexandria database"}, "values": {"sites": {"Mg1": {"Vzz_1e21_V_per_m2": -0.25, "asymmetry": 0.45, "isotope": "25Mg", "quadrupole_coupling_size_MHz": 1.23, "highest_NQR_line_MHz": 0.354}, "Mg2": {"Vzz_1e21_V_per_m2": -0.4, "asymmetry": 0.79, "isotope": "25Mg", "quadrupole_coupling_size_MHz": 1.92, "highest_NQR_line_MHz": 0.525}, "Ag": {"Vzz_1e21_V_per_m2": -0.65, "asymmetry": 0.08}, "In": {"Vzz_1e21_V_per_m2": 5.73, "asymmetry": 0.23, "Vzz_axis": "along a (towards a neighbouring In)", "isotope": "115In", "quadrupole_coupling_size_MHz": 107, "highest_NQR_line_MHz": 17.8}}}, "ground_state": {"method": "r²SCAN", "program": "dft", "energy_above_hull_meV_per_atom": 27, "magnetic_order": "none"}, "notes_on_the_results": {"notes": ["By Löwdin's projections, In's p orbital along the axis of Vzz holds 0.88 electrons, and the two across it 1.21 each on average. These counts move charge from anions to cations, so they compare only between sites with like neighbours, and to about 0.03 electron. In our tests such counts followed large changes of a gradient, but not always those of about 10%.", "At Mg1, Mg2 and Ag, a coarser mesh of k-points may change the gradient by up to a quarter, or by 0.04 × 10²¹ V/m² where it is small.", "The remaining notes are on the crystal's structure and ground state.", "Another structure of this formula, one from Alexandria in space group P4/mmm, lies 10 meV per atom below the crystal."]}, "run_times": {"this_property": ["r²SCAN single point with electric field gradients, 2 runs (4 atoms): 12 s (4,752 k-points) and 29 s (12,512 k-points) on 16 vCPUs (AMD EPYC).", "r²SCAN single point (4 atoms, 2,700 k-points): 47 s on 4 vCPUs (AMD EPYC).", "Together these used 14 vCPU-minutes."]}}